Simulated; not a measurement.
{"formula": "Hf3ZrAs2P2", "space_group": "P3m1", "property": "Bader charges", "method": {"name": "r²SCAN, with Bader's analysis of the density", "program": "our DFT code", "known_error": "In our tests on over 100 crystals, our DFT code's and VASP's mean charges of an element differed by 0.01 e in the median, and by about 0.3 e at most, in perchlorates, where our DFT code's match a calculation with all the electrons."}, "notes": ["A Bader charge is not an oxidation state: in a salt it's usually smaller, and in an alloy it also counts how the atoms share the space.", "Our own script averages the atoms' charges, and gives any maximum of the density on a bond between two like atoms of a non-metal or metalloid to those atoms.", "Electrons between the atoms, as in an electride, count as an atom's unless the density has a maximum there.", "The values leave out spin–orbit coupling."], "structure": {"cell": {"a": 3.727, "c": 12.573}, "sites": [["Hf", "1a", 0, 0, 0], ["Hf", "1a", 0, 0, 0.2748], ["Hf", "1b", "1/3", "2/3", 0.4977], ["Zr", "1b", "1/3", "2/3", 0.7755], ["As", "1a", 0, 0, 0.6342], ["As", "1b", "1/3", "2/3", 0.1377], ["P", "1c", "2/3", "1/3", 0.3862], ["P", "1c", "2/3", "1/3", 0.89]], "relaxed_in": "r²SCAN", "starting_structure": "a calculated one from the Open Quantum Materials Database"}, "values": {"mean_charges_e": {"Hf": 1.73, "Zr": 1.67, "As": -1.51, "P": -1.92}, "mean_basin_volumes_Å3": {"Hf": 13.6, "Zr": 13.9, "As": 25.5, "P": 22.7}}, "ground_state": {"method": "r²SCAN", "program": "our DFT code", "energy_above_hull_meV_per_atom": 0, "magnetic_order": "none"}, "run_times": {"this_property": ["Our DFT code, r²SCAN single point with Bader charges (8 atoms, 676 k-points): 38 s on 4 vCPUs (AMD EPYC)."]}}